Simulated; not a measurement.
{"formula": "HfZr4Ru5", "space_group": "P4/mmm", "property": "optical response and colour of a metal", "method": {"name": "r²SCAN", "program": "dft", "known_error": "In our tests on 21 metals, its reflectance near 633 nm missed the measured one by 4 percentage points in the median, but by 19 to 28 in copper, TiN and AuAl₂, and in an earlier test by 38 in VN."}, "notes": ["The spectrum is that of independent particles, without local fields or spin–orbit coupling. The free electrons' damping isn't calculated, but taken as 0.1 eV. The transitions between bands are smeared by 0.1 eV, and their lifetimes, which would smooth peaks and dips, are left out.", "A reflectance is a flat surface's at normal incidence, and the colour is that of its mirror reflection in daylight. They and ε are means over polarisations. The film is free-standing and has that mean ε, and the sunlight is AM1.5G. The sphere is far smaller than the wavelength, and a value for a range is a mean over photon energy. The dip is the lowest clear local minimum from 390 to 750 nm, and its place is only rough.", "The lowest plasmon is taken as the first energy at which ε₁ rises through zero with an ε₂ under 2, or under 5 if that zero is sharp. The strongest peak of energy loss can lie far higher. Over 8 eV ε₁ often grazes zero, so the plasmon can be many eV wide, and another zero could have counted. Its energy hasn't been tested against measurement."], "values": {"unscreened_plasma_energy_of_free_electrons_eV": 4.57, "least_unscreened_plasma_energy_over_polarisations_eV": 4.38, "polarisation_of_plasmon_and_onset": "none, as they are those of the mean ε", "lowest_plasmon_eV": 12.37, "interband_onset_eV": null, "reflectance_percent": {"450 nm": 48, "550 nm": 50, "633 nm": 53, "650 nm": 54}, "permittivity_at_633_nm": {"ε1": 5.0, "ε2": 24}, "dip_in_reflectance": {"wavelength_nm": 460, "reflectance_percent": 48}, "interband_ε2": {"0.5 eV": 24, "0.75 eV": 39, "1 eV": 27, "1.25 eV": 25, "1.5 eV": 24, "2 eV": 23, "3 eV": 19, "5 eV": 14}, "colour_CIELAB": {"L*": 76, "a*": 2, "b*": 2, "C*": 3}, "sunlight_absorbed_by_an_opaque_piece_percent": 45, "daylight_through_a_10_nm_film_percent": 22, "width_of_hyperbolic_range_eV": 0.0, "absorption_of_a_small_sphere_in_water_um2_per_um3": {"400 to 700 nm": 10, "700 to 1350 nm": 4.6}, "mean_interband_ε2_from_800_to_2500_nm": 29}, "structure": {"cell": {"a": 3.252, "c": 16.275}, "sites": [["Hf", "1a", 0, 0, 0], ["Zr", "2g", 0, 0, 0.1994], ["Zr", "2g", 0, 0, 0.3998], ["Ru", "1d", 0.5, 0.5, 0.5], ["Ru", "2h", 0.5, 0.5, 0.0985], ["Ru", "2h", 0.5, 0.5, 0.2993]], "relaxed_in": "r²SCAN", "starting_structure": "a calculated one from the Open Quantum Materials Database"}, "ground_state": {"method": "r²SCAN", "program": "dft", "energy_above_hull_meV_per_atom": 1, "magnetic_order": "none"}, "notes_on_the_results": {"notes": ["The free electrons' plasma energy is 4.57 eV (4.7 across c and 4.4 along c). The mean ε₁ first rises through zero at 0.98 eV, but with an ε₂ of 29 that is too damped to count as a plasmon. The lowest zero that is sharp, or has little loss, is the plasmon at 12.37 eV.", "Up to 8 eV, the mean ε₂ of the transitions between bands has local peaks of 41 at 0.7 eV and 24 at 3.8 eV. It is already over 1 at 0.3 eV, the lowest energy that is looked at, so no onset is given. A clear window, in which it stays under 1 just above the plasmon, is looked for only where the plasmon lies under 5 eV.", "The absorption of a small sphere of it in water has no strong, clear peak between 0.5 and 5 eV, but rises to 37 μm² per μm³ by 5 eV. The sphere's plasmon needs ε₁ near −3.5 and a small ε₂."]}, "run_times": {"this_property": ["r²SCAN single point with independent-particle optics (10 atoms, 507 k-points, 181 bands, k·p interpolation between the k-points): 4.4 min on 4 vCPUs (AMD EPYC)."]}}